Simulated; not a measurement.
{"formula": "YC2", "space_group": "I4/mmm", "property": "dilute substitutional solute", "of": {"solute": "Ti", "on_the_site_of": "Y"}, "method": {"name": "r²SCAN supercell, relaxed in a fixed cell and corrected for its strain", "program": "dft", "known_error": "In pure non-magnetic metals, plain r²SCAN missed 22 measured heats of solution by 0.13 eV on average and up to 0.5, 32 changes of volume by 0.6 Å³ and up to 3.8, with transition metals' the worst, and 18 bindings with a vacancy by 0.07 eV and up to 0.2, and all three heats at saturation were 0.3 to 0.7 eV too high; no compound was checked."}, "notes": ["One atom of Ti took the place of one of Y in a supercell of 48 atoms that repeats every 9.6 Å, and the atoms were relaxed in the fixed cell.", "The remaining notes are on the crystal's structure and ground state.", "A real form can lie above another if it is made at high pressure or temperature. DFT can also misrank two forms, as r²SCAN puts rutile above anatase, and hcp Co above bcc."], "caution": "Some of these results are doubtful; see the notes after them.", "values": {"replaces": "Y", "heat_of_solution_from_its_element_eV": 0.68, "chemical_potential_of_the_replaced_atom_for_that_heat_from_its_element_eV": -1.24, "heat_of_solution_at_saturation_eV": 2.64, "change_of_volume_Å3_per_solute_atom": -8.0, "solute_moment_μB": 0.8, "strongest_binding_with_a_neighbouring_vacancy_that_is_not_rare_at_that_chemical_potential_eV": 0.68, "that_vacancy_is_of": "C"}, "structure": {"cell": {"a": 3.676, "c": 6.186}, "sites": [["Y", "2a", 0, 0, 0], ["C", "4e", 0, 0, 0.3955]], "relaxed_in": "r²SCAN", "starting_structure": "a measured one from the Crystallography Open Database"}, "ground_state": {"method": "r²SCAN", "program": "dft", "energy_above_hull_meV_per_atom": 53, "magnetic_order": "none"}, "notes_on_the_results": {"notes": ["Its heat of solution on Y is 0.68 eV, counted from ω-Ti (space group P6/mmm, lower in r²SCAN than its usual form). By these energies the host lies above a mixture of other phases, and so can't grow in equilibrium. The conditions that those would set stand in for its growth, with a chemical potential, counted from the element at 0 K, of −1.24 eV for Y. At saturation the heat on Y is 2.64 eV, with chemical potentials, counted from the elements at 0 K, of −1.96 eV for Ti and −1.24 eV for Y, in equilibrium with elemental C, solid Y₄C₇ from the Materials Project and solid TiC from the Materials Project. The higher the heat at saturation, the less dissolves there. The other elements' sites weren't calculated, and may be cheaper. The host lies 53 meV per atom above its competing phases of other formulas, and is taken as level with them for the chemical potentials, which is a convention: setting them by the host and some of those phases could move a heat by many times that much.", "Relaxing moves the nearest atoms: 10 C by 0.06 to 0.20 Å inwards. The Ti stays on the site, and as nearest neighbours has 10 C at 2.25 to 2.62 Å. By the cell's stress and the host's bulk modulus, each atom of Ti would shrink the crystal by 8.0 Å³, or 57% of a mean atom's volume. For the fixed cell's strain, 0.03 eV has been taken off its energy there. The Ti has a moment of 0.85 μB. A real solute's may fluctuate or be screened, which this calculation can't show, and its size and heat depend on it. The cell has a net moment of 1.16 μB, along the solute's.", "Its binding energy with a vacancy of C at 2.68 Å is 0.68 eV, so they attract. There the Ti, which is on Y, moves 0.43 Å towards the empty site, which is 16% of the way. With other neighbours it is 1.21 eV for Y at 4.04 Å, −0.13 eV for Y at 3.68 Å and −0.19 eV for C at 2.45 Å. Each is counted from the solute and the vacancy in cells of their own, with every cell corrected for its strain. A lone vacancy takes 0.47 eV on C and 3.48 eV on Y, in the growth for which the heat of solution is given. A kind that takes over 0.3 eV more than the cheapest is rare, and its binding doesn't count. The binding of 0.68 eV is counted from cells with net moments of 0.0 μB for the pair, 0.0 for the lone vacancy and 1.2 for the lone Ti, which the real crystal may lack.", "A vacancy of C at 2.68 Å gains 0.68 eV beside the Ti, and alone takes only 0.47 eV in the growth for which the heat of solution is given. So by these energies the Ti would make its own vacancy, and dissolve more cheaply than the heat of solution says, which is for the lone atom.", "No site between the atoms was calculated. Each cell was relaxed again after the Ti, or a lone vacancy's neighbour, had been pushed 0.3 Å off its place, so that no symmetry could hold it. That gained no more than 0.02 eV. A lower form may still have been missed. Zero-point motion and the entropy of vibrations are left out.", "The remaining notes are on the crystal's structure and ground state.", "Another structure of this formula, one from OQMD in space group C2/m, lies 20 meV per atom below the crystal."]}, "run_times": {"this_property": ["Choice of a supercell: 2 s on 16 vCPUs (AMD EPYC).", "r²SCAN single point (3 atoms, 3,456 k-points): 6 s on 4 vCPUs (AMD EPYC).", "r²SCAN single point, 2 runs (3 atoms, 3,456 k-points): 8 to 9 s each on 4 vCPUs (AMD EPYC).", "r²SCAN single point, 12 runs: from 7 s (48 atoms, 3×3×3 k-mesh, spin-polarised) to 66 s (47 atoms, 6×6×6 k-mesh, spin-polarised) on 16 vCPUs (AMD EPYC), summing to 7.0 min.", "r²SCAN relaxation in a fixed cell, 22 runs (3×3×3 k-mesh): from 10 s (48 atoms, 5 steps) to 78 s (48 atoms, spin-polarised, 6 steps) on 16 vCPUs, summing to 11 min.", "r²SCAN relaxation in a fixed cell (47 atoms, 3×3×3 k-mesh, 7 steps): 21 s on 16 vCPUs (AMD EPYC).", "Together these used 5.0 vCPU-hours.", "Its runs, timed or not, include those on the perfect crystal, but not any shared ones behind its elements' energies and its competing phases."]}}